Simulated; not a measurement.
{"formula": "Li2MnFe(BO3)2", "space_group": "Cc", "property": "effective masses", "method": {"name": "r²SCAN+U without spin–orbit coupling or phonons, as the bare bands' conductivity masses, averaged over each edge's carriers at 300 K", "program": "The DFT code and BoltzTraP2 26.3.1"}, "notes": ["A carrier's mass is the harmonic mean over directions.", "The distance to the next band is the least at one k-point, among the states within 0.1 eV of the edge.", "The moments are held in their order, which a real crystal may have lost at 300 K. Another order, even of nearly the same energy, can halve or double a heavy mass.", "Values are capped at 50 mₑ. A heavier mass is only rough, and the interpolation's noise can make it far too light.", "These masses can depend strongly on the U, and with the same U two codes differed by a quarter in one of our tests. Real carriers in such a crystal may hop as small polarons, which are left out.", "The remaining notes are on the crystal's structure and ground state.", "In our tests on oxides, the gap in r²SCAN with a U missed measured ones by 0.5 eV on average, and was about as often too wide as too narrow.", "r²SCAN+U can choose the wrong magnetic order, or give one to a crystal that really has none."], "caution": "Some of these results are doubtful; see the notes after them.", "values": {"electron_mass_mₑ": 0.8, "electron_masses_by_direction_mₑ": {"at 11° from c": 0.63, "along b": 0.85, "at 11° from the normal to the bc plane": 1.0}, "electron_density_of_states_mass_mₑ": 0.74, "effective_density_of_conduction_states_at_300_K_per_cm3": 1.6e+19, "distance_to_the_next_conduction_band_of_its_spin_eV": 0.18, "hole_mass_mₑ": 26, "hole_masses_by_direction_mₑ": {"at 10° from [10−1]": 11, "at 26° from [101]": 46, "along b": "over 50"}, "hole_density_of_states_mass_mₑ": 16, "effective_density_of_valence_states_at_300_K_per_cm3": 1.6e+21, "distance_to_the_next_valence_band_of_its_spin_eV": 0.0}, "structure": {"cell": {"a": 5.184, "b": 8.931, "c": 10.244, "beta": 91.25}, "sites": [["Li", "4a", 0, 0.0049, 0], ["Li", "4a", 0.1759, 0.4888, 0.2472], ["Mn", "4a", 0.0037, 0.333, 0.5296], ["Fe", "4a", 0.1808, 0.1564, 0.2819], ["B", "4a", 0.0074, 0.3314, 0.0396], ["B", "4a", 0.1717, 0.1693, 0.7881], ["O", "4a", 0.0207, 0.0432, 0.8032], ["O", "4a", 0.0594, 0.3029, 0.7496], ["O", "4a", 0.1111, 0.1917, 0.0694], ["O", "4a", 0.1592, 0.4564, 0.0543], ["O", "4a", 0.2533, 0.1564, 0.4971], ["O", "4a", 0.4343, 0.1616, 0.815]], "relaxed_in": "r²SCAN+U (U = 1.7 eV on Mn and 2.5 eV on Fe)", "starting_structure": "a calculated one from the Materials Project"}, "ground_state": {"method": "r²SCAN+U", "program": "dft", "energy_above_hull_meV_per_atom": 2, "magnetic_order": "antiferromagnetic"}, "notes_on_the_results": {"notes": ["Holes: 10.7 mₑ at 10° from [10−1], 45.8 at 26° from [101] and 1600 along b, with a harmonic mean of 25.9. Their density-of-states mass, with all bands and valleys, is 15.7 mₑ. At the edge's own wavevector, the next band of its spin lies 0.08 eV lower. Among the states within 0.1 eV of the edge, that vertical distance falls to zero.", "The magnetic cell is twice as large as the crystal's primitive cell. That folds the bands, so the next band can be the same one, brought from another wavevector.", "The remaining notes are on the crystal's structure and ground state.", "The lowest calculated mixture of competing phases rests on the fitted energy of Fe, with which that metal's compounds are usually off by 0.1 eV for each of its atoms, and seldom by over 0.3. Alloys and other metal-rich compounds of Fe are left out in r²SCAN+U, and one of them might lower the mixture."], "on_the_method": {"known_error": "We have no test on magnets or on bands as narrow as its holes', whose masses depend strongly on the functional and the U, and whose real carriers often hop as small polarons."}}, "run_times": {"this_property": ["r²SCAN+U single point with band energies, 6 runs (48 atoms, 90 k-points, spin-polarised): from 42 s (bands at 1 k-point) to 8.5 min (bands at 320 k-points) on 16 vCPUs, summing to 26 min.", "BoltzTraP2, band interpolation and Boltzmann transport (48 atoms, 20 bands, 248 irreducible k-points): 7 s on 4 vCPUs (Intel Xeon).", "Together these used 7.0 vCPU-hours."]}}